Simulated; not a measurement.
{"formula": "Pd5Ge", "space_group": "Cmmm", "property": "orbital make-up of the electronic states", "method": {"name": "r²SCAN, with Löwdin's projections of the states", "program": "our DFT code", "known_error": "In our tests on 61 crystals, our DFT code and VASP agreed within 0.05 eV on a centre and 1 point on a share nine times in ten, but another choice of orbitals often changes a share by 10 to 60% of itself, and typically moves a centre by 0.1 eV, or by 0.3 for an early metal's d and 0.7 for a metal's p."}, "notes": ["Our DFT code projects the states on free atoms' orbitals, made orthogonal by Löwdin's method, and our own script averages over energy, so counts and shares are approximate.", "A shell's centre is the mean energy of the middle 80% of its filled states, over all its element's atoms, and its marks are the means around their 10% and 90% points. Its count includes its share of the bonds, so a formally empty shell has one too.", "Energies are from the Fermi level, and states are counted down to −12 eV, or −17 for Ge 4s and Ge 4p. A shell may have gaps between its marks, so its centre is a mean and needn't be a level. Weight in a distant band can pull a mark far out, and the centre too.", "Densities of states are of both spins, and are converged to about 5%, except beside narrow peaks and in dips. Those at the Fermi level are averaged over about 0.1 eV, so beside a steep edge they take in its tail.", "The rest of the states lies in shells that aren't named, such as most elements' outer s, or in no orbital, as between the atoms. Most metals' empty p shells aren't projected on, so their neighbours' counts and shares take in part of that weight."], "structure": {"cell": {"a": 4.055, "b": 10.764, "c": 4.074}, "sites": [["Pd", "2a", 0, 0, 0], ["Pd", "4i", 0, 0.3387, 0], ["Pd", "4j", 0, 0.1605, 0.5], ["Ge", "2c", 0.5, 0, 0.5]], "relaxed_in": "r²SCAN", "starting_structure": "a calculated one from the Alexandria database"}, "values": {"filled_shells": {"Pd 4d": {"electrons_per_atom": 9.3, "centre_eV": -2.71, "lower_mark_eV": -4.8, "upper_mark_eV": -0.8}, "Ge 4s": {"electrons_per_atom": 1.5, "centre_eV": -9.05, "lower_mark_eV": -10.4, "upper_mark_eV": -1.8}, "Ge 4p": {"electrons_per_atom": 2.5, "centre_eV": -4.49, "lower_mark_eV": -6.0, "upper_mark_eV": -1.5}}, "states_at_the_fermi_level_per_eV_per_atom": 0.53, "mean_states_per_eV_per_atom_in_ranges_from_the_fermi_level": {"−1.5 to 0 eV": 1.47, "−0.3 to 0 eV": 0.84, "0 to 0.3 eV": 0.46, "0 to 1.5 eV": 0.37}, "shares_at_the_fermi_level_percent": {"Pd 4d": 79, "Ge 4p": 7, "Ge 4s": 4, "the rest": 11}, "states_at_the_fermi_level_per_eV_per_atom_of_its_element": {"Pd 4d": 0.5, "Ge 4s": 0.12, "Ge 4p": 0.22}}, "ground_state": {"method": "r²SCAN", "program": "our DFT code", "energy_above_hull_meV_per_atom": 66, "magnetic_order": "none"}, "notes_on_the_results": {"notes": ["Within 1.5 eV of the Fermi level the density of states, per eV and atom and averaged over about 0.1 eV, is highest (2.33) at −1.40 eV. It stays above half of that from −1.98 to −0.78 eV, which reaches beyond those 1.5 eV. Within 1.5 eV of the Fermi level it is lowest (0.30) at +1.35 eV.", "The remaining notes are on the crystal's structure and ground state.", "The crystal lies 66 meV per atom above another structure of this formula, one from the Materials Project in space group C2/m."]}, "run_times": {"this_property": ["Our DFT code, r²SCAN single point with density of states (6 atoms, 9×9×9 k-mesh, 4,624-point k-mesh for the density of states): 21 s on 16 vCPUs (AMD EPYC)."]}}